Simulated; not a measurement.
{"film": "amorphous In–Zn oxide (In:Zn = 1:3)", "defect": "an oxygen vacancy", "series": "Oxygen vacancies in amorphous In–Zn oxide (In:Zn = 1:3), from site to site", "method": "Plane-wave PAW DFT in our DFT code, at the one k-point (¼, ¼, ¼) and at the film's own fixed lattice. r²SCAN found the structures, with the middle of a smooth cutoff at 330 eV in the searches and then at 540 eV. HSE06, DD-PBE0 and HISS are single points at those structures, at 510 eV. DD-PBE0 has 1/ε∞ = 0.252 of exact exchange, by the film's calculated ε∞, and HISS is a double range-separated hybrid. An even number of electrons was relaxed without spin, and then tested for a lower magnetic state in r²SCAN, but in the hybrids only at saddles with a narrow gap. \"HSE06, relaxed\" is no single point, but has each structure converged again in HSE06. At each charge DFT relaxed starting structures about the site, and for a full shell that stayed there a learned potential proposed more. The lowest form at the site was taken, which needn't be the lowest in the cell. Where hops were searched, it then settled, step by step, into any lower minimum that it reaches with its electrons kept, either over less than 0.2 eV or, if that minimum is no hop away, by a way no higher than its lowest hop. Values are for the settled form unless they say otherwise. A vacancy lies at that O site of the perfect film which is left over when all O are matched to those by the least movement, so it can move while trapped electrons stay on some of the same metals. An ionised one often settles at another site, and its main level then includes that move. Annealing, which wasn't done, would let an ionised one find lower sites and the glass close up further about it, and so raise its levels. A formation energy has the Fermi level at the conduction edge, counts O from ½O₂ and H from ½H₂ at rest, and has Kumagai and Oba's correction for a charge's images. A level (q/q′) is the Fermi level at which those charges tie. Levels are counted from the same method's conduction edge in the perfect cell, with its atoms at rest, so a negative one is in the gap and a positive one in the band. That edge is at Γ, from a 2×2×2 mesh. Electrons that spread over more than a quarter of the atoms are the band's, and give no value. Atoms' shares and charges, lengths and harmonic wavenumbers are r²SCAN's. A free energy adds the ideal gas and three modes for each atom that comes or goes, and no other change in the film's vibrations or edges. To see whether the glass itself had relaxed, each full shell's form was undone, with any missing O put back in the best of up to 25 holes. A form one hop away wasn't, and may include such a gain. It's the end of one of the lowest few hops, and others may end lower. In, Ga and Zn count as bonded to O within 2.65, 2.35 and 2.5 Å, and to H within 2.45, 2.2 and 2.25. A bond to O is broken or made if it passes that by 0.15 Å on both sides. Coordinates are in Å from the O, the vacant site, the H or the middle of two H.", "film's_making": "The film is modelled by 7 cubic, periodic and stoichiometric cells of 153 atoms, with no surface and no hydrogen of their own. A learned potential cooled each from a melt, at 30 K/ps from 1,900 to 700 K, at no pressure. Most compositions were cooled more slowly, but those like this one then tend to crystallise. 3 more of this film's cells were dropped for beginning to crystallise. r²SCAN relaxed the cells to zero pressure, though a cube keeps a shear stress of about 1 GPa, and aged them: it put a vacancy (neutral, and +2) or a proton at each O, or a hydride beside each metal atom, relaxed, undid that and relaxed again, and kept any form that was over 0.04 eV lower with no O–O or metal–metal bond. A wider search can still find lower ones. A sputtered or ALD film isn't made so, and its structure may differ.", "known_errors": "At 34 sites r²SCAN's search was repeated with twice the effort and another seed. Of their 60 forms, 49 kept their energy within 0.05 eV. Seven came out lower, by up to 0.4 eV (about 30% of r²SCAN's gap), and four higher, by up to 0.75. Forms in five compositions were relaxed again in cells eight times as large, in r²SCAN at the lower cutoff and with no new search. Some bare vacancies then gave their electrons to the band, and fell by 0.4 to 1.5 eV (30% of r²SCAN's gap or more), so the small cell can hold forms that a film wouldn't. They were all three neutral ones whose filled level lay within 0.3 eV of the conduction edge, three of 13 from there to 0.7, and seven of nine at +1 within 0.6, but none of 13 deeper forms. With electrons kept at the defect, 39 levels moved by 0.05 eV (root mean square; 4% of that gap), and 81 formation energies by 0.06, but 20 others, in which more than five atoms move over 0.5 Å, by 0.18 (15%). At the same structures, 16 r²SCAN levels differed in VASP by 0.04 eV, and 40 formation energies by 0.07 (root mean squares; 3 and 5% of the gap). From each method's conduction edge, 29 levels lay on average 0.57 eV higher in r²SCAN than in the RPA with G₀W₀'s edge, and 0.40 higher in HSE06 (19 and 14% of G₀W₀'s gap). DD-PBE0's and HISS's differed from the RPA's by 2 and 5% of it (root mean squares), though their gaps are 17% wider. Where the ionised vacancy barely stays at its site, how far it settles depends on the search. ", "lab_check": "We found no measured thermodynamic level or formation energy of this defect in an amorphous film, so those and their trends with composition are unchecked. In crystalline ZnO, each method makes the vacancy deep, with no stable +1 charge, as is observed. Its filled level's depth there was 32% (1.0 eV) less than its absorption peak's energy in HSE06, which misses our bar of 0.8 eV, and 9 to 11% less in DD-PBE0 and HISS. With no bar set, 53 neutral vacancies' filled levels in amorphous InGaZnO₄ were compared with the mean optical depths of states in two sorts of transistor, which were put down to vacancies only by comparison with DFT. On average HSE06's were 17 and 31% too shallow, DD-PBE0's 36 and 13% too deep, and HISS's within 15%. HSE06's gap of amorphous InGaZnO₄ is 21% under measured ones, and DD-PBE0's and HISS's are 8 to 9% over.", "cell": {"atoms": "In18 Zn54 O81", "side_Å": 12.36, "film's_density_g/cm³": 6.03}, "site": "cell 4, site 120 (In2Zn2), an O that was chosen at random, apart from its cell's others", "that_O_in_the_perfect_film": {"its_metals_(and_how_many_O_each_has)": "Zn at 1.99 Å (3 O), Zn at 2.02 Å (4 O), In at 2.13 Å (6 O), In at 2.30 Å (6 O)", "Bader_charge_e": -1.29, "electron's_potential_energy_over_the_mean_at_O_eV": -0.46, "atoms_within_3.5_Å_xyz": "O 0.00 0.00 0.00; Zn -0.96 1.71 0.33; Zn -0.78 -1.43 1.20; In -0.49 -0.36 -2.04; In 2.27 -0.15 -0.39; Zn 0.73 0.68 2.61; O 1.63 -0.09 -2.43; O 0.10 2.42 1.71; O 2.43 0.53 1.66; O 2.08 2.24 -0.66; O -2.69 -1.41 0.77; O -0.74 -2.54 -1.68; O -0.32 -0.86 3.02; O -2.64 -0.39 -1.69; O 2.25 -2.27 0.04; O -0.79 1.77 -2.75; O -2.63 2.18 -0.48; Zn -3.44 0.33 0.21; Zn 0.64 -3.36 -0.56; Zn 0.49 2.98 -1.72; Zn 2.10 2.52 1.21"}, "cell's_gap_eV": {"r²SCAN": 1.01, "HSE06": 2.14, "DD-PBE0": 2.85, "HISS": 3.04, "HSE06, relaxed": 2.18}, "calculated_static_permittivity_in_the_correction": 13.3, "charges": [{"charge": "+2", "starting_structures": "30, of which 8 went to another place or bonding", "film's_change": {"furthest_move": "Zn by 1.66 Å", "move_over_0.5_Å": "11 Zn, 4 O and 3 In", "bonds_broken": "3 In–O and 9 Zn–O", "bonds_made": "3 In–O and 12 Zn–O"}, "atoms_within_3.5_Å_xyz": "In -0.67 -0.43 -1.94; O 1.33 -0.11 -1.88; Zn 0.51 0.74 2.42; O 0.07 2.30 1.26; Zn -0.74 2.48 -0.52; In 2.58 -0.53 -0.31; O 2.29 0.50 1.48; O -2.42 -1.27 0.88; O -0.80 -2.54 -1.53; O -0.80 1.72 -2.49; Zn -1.11 -2.03 2.16; O -2.72 -0.41 -1.62; Zn -3.19 0.49 0.30; Zn 1.42 1.81 -2.43; O -0.08 -0.88 3.28; O 2.26 -2.54 -0.02; Zn 2.07 2.51 1.13", "formation_energy_eV": {"r²SCAN": 2.94, "HSE06": 3.07, "DD-PBE0": 3.72, "HISS": 4.05, "HSE06, relaxed": 3.08}, "of_which_the_images'_correction_in_r²SCAN_eV": 0.36}, {"charge": "+1", "starting_structures": "4, of which 3 gave electrons to the conduction band", "trapped_electrons": {"of_the_highest_filled_level": "In with 5 O has 19% (and gains 0.37 e), Zn with 3 O has 12% (and gains 0.15 e)", "closest_of_those_metals": "In–Zn at 3.26 Å, against 3.17 in the perfect film"}, "film's_change": {"furthest_move": "Zn by 0.74 Å", "move_over_0.5_Å": "1 Zn", "bonds_made": "2 Zn–O"}, "trapped_electrons'_Kohn–Sham_level_eV": {"r²SCAN": -0.33, "HSE06": -0.86, "DD-PBE0": -1.51, "HISS": -1.35, "HSE06, relaxed": -0.86}, "formation_energy_eV": {"r²SCAN": 4.08, "HSE06": 4.14, "DD-PBE0": 4.48, "HISS": 4.94, "HSE06, relaxed": 4.16}, "of_which_the_images'_correction_in_r²SCAN_eV": 0.12}, {"charge": "0", "starting_structures": "39", "trapped_electrons": {"of_the_highest_filled_level": "In with 5 O has 19% (and gains 0.64 e), Zn with 4 O has 11% (and gains 0.19 e)", "closest_of_those_metals": "In–Zn at 2.88 Å, against 3.17 in the perfect film"}, "film's_change": {"furthest_move": "Zn by 1.59 Å", "move_over_0.5_Å": "11 Zn, 2 In and 2 O", "bonds_broken": "3 In–O and 11 Zn–O", "bonds_made": "3 In–O and 11 Zn–O"}, "atoms_within_3.5_Å_xyz": "In -0.57 -0.32 -1.62; Zn -0.75 2.21 -0.25; In 2.41 -0.41 -0.43; Zn 0.52 0.67 2.49; O 1.53 -0.04 -2.30; O 2.30 0.49 1.48; O 0.08 2.36 1.54; O -2.55 -1.34 0.87; O -0.78 -2.52 -1.48; Zn -1.16 -2.04 2.07; Zn 1.20 1.96 -2.26; O -2.77 -0.43 -1.65; Zn -3.23 0.43 0.26; O -0.10 -0.96 3.18; O 2.24 -2.46 -0.04; O -0.83 1.80 -2.71; Zn 2.05 2.50 1.21; O 2.43 2.38 -0.68", "trapped_electrons'_Kohn–Sham_level_eV": {"r²SCAN": 0.02, "HSE06": -0.42, "DD-PBE0": -1.05, "HISS": -0.76, "HSE06, relaxed": -0.59}, "formation_energy_eV": {"r²SCAN": 3.61, "HSE06": 3.34, "DD-PBE0": 3.37, "HISS": 3.8, "HSE06, relaxed": 3.33}, "a_lower_form_one_hop_away": {"hop": "the vacancy moves", "barrier_in_r²SCAN_eV": 1.19, "formation_energy_eV": {"r²SCAN": 3.19, "HSE06": 3.05, "DD-PBE0": 3.07, "HISS": 3.51, "HSE06, relaxed": 3.04}}}], "level_(+2/0)_from_the_conduction_edge_eV": {"r²SCAN": 0.34, "HSE06": 0.13, "DD-PBE0": -0.17, "HISS": -0.12, "HSE06, relaxed": 0.12}, "that_level_with_the_lower_forms_one_hop_away_eV": {"r²SCAN": 0.13, "HSE06": -0.01, "DD-PBE0": -0.33, "HISS": -0.27, "HSE06, relaxed": -0.02}, "stable_charge_at_the_conduction_edge,_before_any_hop": {"r²SCAN": "+2", "HSE06": "+2", "DD-PBE0": "0", "HISS": "0", "HSE06, relaxed": "+2"}, "those_methods_agree_on_it": false, "levels_with_every_charge_at_the_chosen_site_eV": {"(+2/+1)": {"r²SCAN": 1.15, "HSE06": 1.07, "DD-PBE0": 0.76, "HISS": 0.89, "HSE06, relaxed": 1.08}, "(+1/0)": {"r²SCAN": -0.47, "HSE06": -0.81, "DD-PBE0": -1.11, "HISS": -1.14, "HSE06, relaxed": -0.83}}, "correlation_energy_U_there,_the_second_electron's_level_less_the_first's_eV": {"r²SCAN": -1.62, "HSE06": -1.88, "DD-PBE0": -1.87, "HISS": -2.03, "HSE06, relaxed": -1.91}, "notes": ["At charge +2, the film doesn't go back once the defect is undone, but in r²SCAN stays 0.25 eV over where it began.", "At charge +1, in r²SCAN, the highest filled level lies over the conduction edge or within 0.6 eV of it, so in a larger cell the band may take its electrons.", "At charge 0, in r²SCAN, the highest filled level lies over the conduction edge or within 0.3 eV of it, so in a larger cell the band may take its electrons.", "At charge 0, the film doesn't go back once the defect is undone, but in r²SCAN stays 0.25 eV over where it began.", "In HSE06 and relaxed HSE06, the other charge is the stable one after that hop."], "note_on_the_runs": "A run of rough relaxations has up to four, with the time of all and the steps of the longest.", "run_times": ["rough r²SCAN relaxations of a search, in our DFT code, 37 runs (152 to 153 atoms): 36 to 626 s each on 8 vCPUs (AMD EPYC).", "relaxations with a learned potential, and not DFT, 2 runs (152 atoms): 3 to 5 s each on one shared H100.", "r²SCAN relaxation and single point, in our DFT code, 5 runs (152 to 153 atoms): 111 to 436 s each on 8 vCPUs (AMD EPYC, Intel Xeon).", "single points in HSE06, DD-PBE0, HISS, with the search for lower states, in our DFT code, 3 runs (152 to 153 atoms): 33 to 40 s each on one H200.", "HSE06 relaxation and single point, in our DFT code, 3 runs (152 to 153 atoms): 18 to 24 s each on one H200.", "rough r²SCAN relaxations of a search, in our DFT code (152 atoms): 296 s on 4 vCPUs (Intel Xeon).", "single points in HSE06, DD-PBE0, HISS, with the search for lower states, in our DFT code (152 atoms): 4,391 s on 16 vCPUs (AMD EPYC).", "HSE06 relaxation and single point, in our DFT code (152 atoms): 2,407 s on 16 vCPUs (Intel Xeon).", "the molecule O₂ in each method, in our DFT code (2 atoms): 72 s on one H200.", "r²SCAN force constants by finite differences, in our DFT code (153 atoms): 186 s on 8 vCPUs (AMD EPYC).", "rough r²SCAN relaxations of a search, in our DFT code (153 atoms): 7 s on one H200.", "r²SCAN relaxation and single point, in our DFT code (153 atoms): 16 s on one H200.", "single points in r²SCAN, HSE06, DD-PBE0, HISS, with the search for lower states, in our DFT code (153 atoms): 109 s on one H200.", "single points in HSE06, with the search for lower states, in our DFT code (153 atoms): 31 s on one H200."]}